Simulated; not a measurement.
{"formula": "SrGeWO6", "space_group": "P312", "property": "relaxed structure and formation energy", "method": {"name": "r²SCAN", "program": "dft", "known_error": "On oxides and halides in our tests, it missed measured formation enthalpies by 0.07 eV per atom and volumes by 1% on average. Its competing phases and elements may have used one too. Put on one zero, their energies agreed within 0.13 meV per atom in nine of ten, but about one magnetic run in fifty ended in another state."}, "notes": ["A learned potential took the relaxation's first steps, and DFT finished it. No distortion of lower symmetry was looked for, except any that an order of spins or orbitals brings, so the crystal may be unstable against one.", "The values with spin–orbit coupling rest on a further run, with no atom moved. All the others leave it out.", "The hull is built from a list of measured and predicted phases of these elements, in the same method. Most of those were relaxed by a learned potential and then loosely by DFT, which in a few left the potential's cell as it was.", "In our tests the cohesive energies of 22 transition metals missed by 0.4 eV per atom on average, and a compound carries its elements' errors in proportion.", "Our list of phases has no other structure of this formula, so none was compared.", "In a wide-gap oxide of Ti, V, Nb, Ta, Mo or W, the gap in r²SCAN is typically 0 to 15% below the measured edge of absorption, by our tests."], "values": {"formation_energy_eV_per_atom": -2.442, "energy_above_hull_meV_per_atom": 90, "cohesive_energy_eV_per_atom": 5.85, "band_gap_eV": 3.01, "gap_is_direct": false, "least_direct_gap_eV": 3.08, "density_g_per_cm3": 6.05, "volume_Å3_per_atom": 13.41, "magnetic_order": "none", "formation_energy_with_spin_orbit_eV_per_atom": -2.436, "band_gap_with_spin_orbit_eV": 2.97, "least_direct_gap_with_spin_orbit_eV": 3.03, "dimensions_of_bonding": 3, "is_polar": false, "nearest_neighbours_Å": {"Ge–O": 1.9, "W–O": 1.92, "Sr–O": 2.55}, "neighbours": {"Sr": "6 O at 2.55 Å [SrO₆ octahedron, angles 84 to 96°]", "Ge": "6 O at 1.90 Å [GeO₆ octahedron, angles 80 to 99°]", "W": "6 O at 1.92 Å [WO₆ octahedron, angles 78 to 99°]", "O": "1 Ge at 1.90 Å, 1 W at 1.92 Å (Ge–O–W 101°) and 1 Sr at 2.55 Å"}, "shortest_distances_of_other_pairs_Å": {"Ge–W": 2.95, "Sr–Ge": 3.98, "Sr–W": 3.98}, "lowest_mixture_of_other_formulas": [{"formula": "SrWO4", "space_group": "I4_1/a", "share_of_atoms": 0.667, "formation_energy_eV_per_atom": -2.89, "structure_is_from": "the Materials Project"}, {"formula": "GeO2", "space_group": "P4_2/mnm", "share_of_atoms": 0.333, "formation_energy_eV_per_atom": -1.818, "structure_is_from": "the Materials Project"}], "energy_above_that_mixture_meV_per_atom": 90}, "structure": {"cell": {"a": 5.102, "c": 5.355}, "sites": [["Sr", "1a", 0, 0, 0], ["Ge", "1d", "1/3", "2/3", 0.5], ["W", "1f", "2/3", "1/3", 0.5], ["O", "6l", 0.0035, 0.3885, 0.6994]], "relaxed_in": "r²SCAN", "before_relaxation": {"source": "a calculated one from the Open Quantum Materials Database", "space_group": "P312", "cell": {"a": 5.123, "c": 5.264}, "sites": [["Sr", "1a", 0, 0, 0], ["Ge", "1d", "1/3", "2/3", 0.5], ["W", "1f", "2/3", "1/3", 0.5], ["O", "6l", 0.0033, 0.3874, 0.7053]]}}, "notes_on_the_results": {"notes": ["Through its 6 O, Sr shares corners with 6 Ge and 6 W. Through its 6 O, Ge shares edges with 3 W, and corners with 6 Sr. Through its 6 O, W shares edges with 3 Ge, and corners with 6 Sr.", "The formation energy is relative to fcc Sr (ferromagnetic in r²SCAN, unlike the real metal; the moments lower that metal by about 8 meV per Sr atom), diamond Ge, bcc W and O₂ molecules.", "No moments survive from a start with parallel spins.", "The band gap is indirect, from a point near k = (0.3, 0, 0) to Γ. The least direct gap lies at Γ. Here k is in the reciprocal axes of the conventional cell."]}, "run_times": {"relaxation_and_ground_state": ["The learned potential PET-MAD, first guess at the structure, which DFT may not use (9 atoms): 10 s on 4 vCPUs (AMD EPYC).", "r²SCAN single point, 3 runs (9 atoms): from 6 s (4×4×4 k-mesh) to 15 s (448 k-points) on 4 vCPUs (AMD EPYC), summing to 31 s.", "r²SCAN relaxation (9 atoms, 81 k-points, 5 steps): 11 s on 4 vCPUs (AMD EPYC).", "r²SCAN single point with band energies, 3 runs (9 atoms, 81 k-points): from 7 s (bands at 12 k-points) to 14 s (bands at 65 k-points) on 4 vCPUs (AMD EPYC), summing to 30 s.", "r²SCAN+SOC single point with band energies (9 atoms, 4×4×4 k-mesh, bands at 9 k-points): 17 s on 4 vCPUs (AMD EPYC).", "Together these used 6.6 vCPU-minutes."]}}